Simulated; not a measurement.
{"formula": "Pd6BiSb", "space_group": "Pmma", "property": "plasma frequency and Fermi velocity", "method": {"name": "r²SCAN", "program": "The DFT code and BoltzTraP2 26.3.1", "known_error": "In our tests on 28 metals, its plasma frequencies missed the measured ones by 13% in the median and were mostly too high, most of all in the magnets Fe and FeSn, at 1.7 and 2.6 times the measured."}, "notes": ["BoltzTraP2 interpolated the bands from 6370 irreducible k-points. The sums over the Fermi surface are at 300 K, without spin–orbit coupling. The plasma frequency is Drude's, unscreened. All electrons are taken to have one mean free path λ, which isn't calculated. Correlations that make electrons heavier are left out."], "structure": {"cell": {"a": 9.357, "b": 5.795, "c": 4.94}, "sites": [["Pd", "2a", 0, 0, 0], ["Pd", "2f", 0.25, 0.5, 0.36], ["Pd", "4h", 0, 0.2435, 0.5], ["Pd", "4k", 0.25, 0.2441, 0.8483], ["Bi", "2b", 0, 0.5, 0], ["Sb", "2e", 0.25, 0, 0.3614]], "relaxed_in": "r²SCAN", "starting_structure": "a calculated one, made by putting other elements into a structure from the Materials Project or the Crystallography Open Database and relaxing it with the learned potential PET-OMat"}, "values": {"plasma_frequency_eV": 3.79, "rms_fermi_velocity_1e5_m_per_s": 4.3, "resistivity_times_mean_free_path_1e-16_ohm_m2": 16.3, "lowest_plasma_frequency_eV": 3.28, "highest_plasma_frequency_eV": 4.3, "resistivity_times_mean_free_path_along_best_axis_1e-16_ohm_m2": 13.5, "resistivity_times_mean_free_path_along_worst_axis_1e-16_ohm_m2": 21.0}, "ground_state": {"method": "r²SCAN", "program": "dft", "energy_above_hull_meV_per_atom": 27, "magnetic_order": "none"}, "notes_on_the_results": {"notes": ["The plasma frequency is 4.30 eV along c, 3.71 along a and 3.28 along b, with a root mean square of 3.79. On their own k-mesh, these sums have 0.50 states per eV and atom at the Fermi level.", "The resistivity times λ is 13.5 × 10⁻¹⁶ Ω m² along c, 16.1 along a and 21.0 along b, with a harmonic mean of 16.3."]}, "run_times": {"this_property": ["r²SCAN single point with band energies, 24 runs (16 atoms, 180 k-points): from 20 s (bands at 60 k-points) to 2.0 min (bands at 637 k-points) on 16 vCPUs (Intel Xeon), summing to 23 min.", "BoltzTraP2, band interpolation and Boltzmann transport, 5 runs (16 atoms): from 4 s (10 bands, 60 irreducible k-points) to 43 s (12 bands, 2,340 irreducible k-points) on 4 vCPUs (AMD EPYC), summing to 69 s.", "BoltzTraP2, band interpolation and Boltzmann transport (16 atoms, 12 bands, 6,370 irreducible k-points): 2.0 min on 32 vCPUs (Intel Xeon).", "Together these used 7.3 vCPU-hours."]}}